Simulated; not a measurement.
{"material": "amorphous SiO₂/largely crystalline HfO₂ with an oxide layer of 50% Tc and 50% Yb", "family": "dipole layers between amorphous silica and largely crystalline hafnia", "design": {"dopant": "Tc", "codopant": "Yb", "share": 50}, "added_cations_1e14_per_cm2": {"Tc": 3.63, "Yb": 3.63}, "method": "Learned potentials made this structure. NEP89 quenched the two films, and PET-MAD relaxed them, and then, with every mass set to 25 u, melted the middle of the stack at 5000 K, held it at 3200 K for 4.5 ps, cooled it to 1400 K in 9 ps and then to 100 K, and relaxed it. r²SCAN in VASP at 420 eV (PAW, Γ point, dipole correction) then relaxed it for up to 12 steps, towards 0.12 eV/Å. Atoms tagged 0 stayed where the potentials put them, and those tagged 2 moved as one body. A threshold shift is the vacuum step of a blank, which is the same stack with a layer of HfO₂, less this stack's. The learned potential is poor for open 4f shells, so it melted Lu in place of Yb, and only the DFT relaxation tells the two apart. There Yb is trivalent, with its 4f electrons held in the core, so their levels are left out of the gap. In trials with Tc alone, no chain of bonds joined the silica to the hafnia in 8 of 11 cells. The shift of such a cell is that of two separate faces with the oxide between them, and not of a bonded gate stack. Our DFT code has no PAW file of Eu, Gd or Yb with 4f in the core, so VASP calculated these cells. The undoped ones are our DFT code's.", "check_against_measurements": "This method missed its check: for six elements, differences between mean shifts were 0.32 V off, where 0.25 was allowed and predicting no change gives 0.44. That supports a large change's direction, and not its size. The other quantities are unchecked. No measured shift was compared for Tc. No measured shift was compared for Yb.", "limits": "There is no silicon channel, gate metal or fixed charge, and the layer was put at the interface by hand. The potentials have no explicit long-range electrostatics. PET-MAD's energies favour large dipoles more than r²SCAN's do, so it probably exaggerates differences between layers. The slab's free faces can set its gap. The melt's height is fixed by an assumed volume for each oxide, which the added thickness mostly repeats.", "note": "This is one small glass. Its step scatters from glass to glass by 0.6 to 1.2 V, depending on the layer, so only the mean of many is a prediction. A state's shares are of its weight inside VASP's PAW spheres, and another division would give other shares.", "zero_of_the_shifts": "The blank only adds HfO₂ to HfO₂, which should shift nothing, yet its vacuum step lies 0.26 ± 0.05 V from that of the stack with no layer, for an unknown cause. So the zero of these shifts is unsure by about that much, and those from the blank were mostly more negative than the measured ones.", "r2SCAN": {"vacuum_step_hafnia_less_silica_eV": -1.33, "slab_gap_eV": 1.347, "highest_filled_state_shares": {"Si": 0.01, "O": 0.92, "Hf": 0.02, "Yb": 0.05, "Tc": 0.0}, "lowest_empty_state_shares": {"Si": 0.01, "O": 0.32, "Hf": 0.01, "Yb": 0.04, "Tc": 0.61}, "threshold_shift_V": -0.286, "largest_force_left_eV_per_angstrom": 0.318, "dopants": {"Tc": {"effective_coordination_number": 4.01, "oxygen_bond_angstrom": 1.731, "share_of_its_oxygens_on_Si": 0.06, "share_of_its_oxygens_on_Hf": 0.35}, "Yb": {"effective_coordination_number": 4.97, "oxygen_bond_angstrom": 2.205, "share_of_its_oxygens_on_Si": 0.24, "share_of_its_oxygens_on_Hf": 0.59}}, "Si_O_Si_bridges": 46, "oxygens_on_one_Si": 4, "O_O_bonds": 0}, "structure_from_the_learned_potentials": {"cell_angstrom": [10.5, 10.5, 31.0], "elements": "Si O Si O O O O O O Si O O O O Si Si O Si O Si O O O O Si O Si Si O O Si O O Si Si Si O O O Si O Si O O O Si Si Si Si O O O O O O O O O O O Si Si O O Si O O Si O O O O Hf O O O O O O O O O O O Hf Hf Hf O Hf O O O O O Hf Hf O O Hf O Hf O O O Hf O O O O Hf Hf O O Hf O O O O Hf Hf O O Hf Hf O O Hf O O Hf O O O Hf Hf O O O Hf O Hf O Hf O O Yb Tc O O O O O O O Tc Tc Yb Tc O O O O O O O O Yb O O O O Yb", "tags": "1110101011001010111000011000011000001001101011011110011011100010000111001111212221121112122211122121222212112221222121112112111221111221122122221111111111111111111111111111", "positions_angstrom": [[6.146, 9.8, 11.004], [10.245, 0.956, 10.477], [1.179, 5.472, 13.474], [9.895, 1.526, 6.396], [6.118, 2.648, 12.636], [2.95, 8.216, 5.674], [5.014, 4.004, 16.326], [3.954, 6.67, 9.098], [8.684, 2.041, 12.444], [9.86, 0.948, 12.091], [7.539, 0.433, 5.627], [5.524, 9.154, 5.598], [1.075, 6.617, 12.231], [8.316, 4.594, 8.039], [8.185, 8.828, 12.942], [4.426, 3.384, 8.921], [3.433, 2.195, 12.637], [6.946, 5.33, 8.74], [1.848, 2.44, 10.65], [0.412, 2.685, 6.938], [1.203, 8.597, 7.585], [1.874, 0.763, 8.563], [1.94, 2.366, 6.522], [6.333, 6.795, 8.212], [8.247, 5.842, 11.522], [10.326, 4.081, 6.374], [7.068, 9.426, 6.069], [8.041, 10.284, 8.668], [0.317, 2.795, 8.567], [5.497, 8.57, 10.162], [1.862, 2.534, 12.277], [9.375, 7.399, 7.619], [2.1, 6.208, 7.168], [9.219, 7.242, 6.001], [4.06, 9.236, 6.328], [2.875, 1.327, 7.373], [0.766, 1.406, 12.803], [3.12, 4.274, 8.593], [8.546, 5.795, 5.676], [7.614, 3.084, 13.132], [6.726, 9.328, 12.445], [1.636, 7.568, 6.395], [8.288, 7.272, 12.366], [5.764, 4.244, 8.568], [7.184, 5.658, 10.321], [4.838, 2.081, 11.791], [8.265, 1.59, 6.504], [5.098, 7.765, 8.802], [0.479, 6.601, 10.73], [4.636, 2.996, 10.471], [7.503, 10.21, 10.167], [0.289, 7.352, 5.469], [3.415, 0.221, 6.329], [9.668, 5.647, 10.818], [2.545, 5.666, 14.282], [9.588, 9.929, 8.332], [7.899, 4.696, 12.638], [5.178, 0.566, 11.257], [9.323, 9.935, 12.509], [7.849, 1.303, 8.083], [10.303, 8.498, 8.382], [2.657, 5.803, 8.642], [1.505, 5.891, 9.729], [7.112, 9.356, 7.701], [8.732, 4.411, 6.495], [4.313, 8.902, 7.879], [8.168, 8.371, 5.467], [0.922, 1.681, 9.579], [10.31, 5.56, 14.357], [0.036, 7.996, 9.938], [4.19, 2.051, 8.019], [7.878, 3.098, 6.002], [3.027, 7.724, 18.281], [0.91, 0.435, 21.852], [0.942, 5.79, 21.859], [4.405, 6.53, 21.63], [0.83, 4.238, 25.532], [1.166, 1.147, 19.408], [4.331, 4.238, 25.532], [0.83, 9.487, 25.532], [9.582, 1.829, 23.523], [1.949, 6.821, 16.988], [4.616, 6.799, 17.636], [7.831, 9.486, 25.532], [7.74, 9.574, 19.286], [1.228, 4.452, 20.225], [2.492, 7.206, 21.431], [4.332, 9.486, 25.532], [0.714, 9.547, 20.081], [6.082, 9.804, 23.712], [6.079, 1.831, 23.523], [9.582, 9.803, 23.712], [9.419, 10.444, 20.191], [6.145, 8.228, 19.371], [6.69, 6.919, 17.504], [2.58, 8.336, 25.103], [4.328, 7.046, 25.47], [6.038, 1.424, 16.706], [9.582, 3.087, 25.105], [7.843, 5.775, 21.74], [4.332, 5.671, 24.002], [7.833, 4.237, 25.533], [7.834, 7.045, 25.473], [4.332, 1.797, 25.479], [9.593, 7.066, 21.272], [2.581, 4.556, 23.714], [10.261, 8.5, 16.407], [6.564, 0.54, 19.649], [9.582, 4.551, 23.71], [6.082, 3.086, 25.106], [9.582, 8.336, 25.104], [4.18, 8.096, 14.967], [0.831, 7.045, 25.476], [4.333, 0.424, 24.007], [2.575, 7.082, 23.519], [0.583, 4.037, 18.324], [0.832, 1.796, 25.478], [0.686, 8.303, 21.672], [6.293, 7.027, 20.992], [9.675, 1.539, 21.431], [2.583, 1.834, 23.524], [2.327, 1.61, 16.996], [7.914, 4.368, 19.962], [2.581, 3.088, 25.107], [2.951, 3.527, 20.559], [8.589, 6.093, 17.058], [2.489, 1.789, 21.28], [6.082, 4.554, 23.714], [6.082, 7.08, 23.52], [6.091, 1.552, 21.283], [7.964, 8.3, 21.082], [2.16, 6.276, 19.607], [6.623, 3.39, 21.038], [7.832, 0.421, 24.005], [0.831, 5.673, 24.003], [7.821, 0.839, 21.981], [4.264, 0.903, 21.894], [7.831, 1.795, 25.474], [0.833, 0.424, 24.006], [6.678, 5.807, 19.33], [7.834, 5.671, 24.003], [9.584, 7.079, 23.521], [6.081, 8.336, 25.102], [2.582, 9.808, 23.715], [7.538, 3.567, 17.907], [8.283, 5.411, 14.963], [5.928, 2.963, 17.361], [8.969, 0.179, 17.665], [4.573, 0.347, 14.509], [6.329, 6.261, 15.662], [1.335, 3.972, 12.757], [8.198, 8.684, 14.59], [3.897, 9.71, 17.507], [3.089, 9.396, 12.693], [2.746, 0.392, 18.078], [3.461, 9.584, 14.33], [10.187, 2.096, 18.157], [8.993, 9.553, 16.126], [9.085, 2.648, 19.846], [5.054, 2.87, 18.796], [9.697, 5.469, 19.945], [1.516, 9.501, 18.111], [2.766, 8.75, 20.175], [3.578, 0.975, 19.476], [9.508, 0.389, 15.235], [7.782, 3.352, 14.708], [0.03, 6.283, 17.871], [10.074, 7.975, 19.344], [0.662, 2.969, 21.496], [7.529, 8.794, 17.256], [2.044, 9.953, 15.203], [4.023, 6.09, 15.622]]}, "structure_after_r2SCAN": {"cell_angstrom": [10.5, 10.5, 31.0], "elements": "Si O Si O O O O O O Si O O O O Si Si O Si O Si O O O O Si O Si Si O O Si O O Si Si Si O O O Si O Si O O O Si Si Si Si O O O O O O O O O O O Si Si O O Si O O Si O O O O Hf O O O O O O O O O O O Hf Hf Hf O Hf O O O O O Hf Hf O O Hf O Hf O O O Hf O O O O Hf Hf O O Hf O O O O Hf Hf O O Hf Hf O O Hf O O Hf O O O Hf Hf O O O Hf O Hf O Hf O O Yb Tc O O O O O O O Tc Tc Yb Tc O O O O O O O O Yb O O O O Yb", "tags": "1110101011001010111000011000011000001001101011011110011011100010000111001111212221121112122211122121222212112221222121112112111221111221122122221111111111111111111111111111", "positions_angstrom": [[6.167, 9.76, 10.96], [10.293, 0.888, 10.389], [1.442, 5.376, 13.41], [9.895, 1.526, 6.396], [6.144, 2.621, 12.596], [2.95, 8.216, 5.674], [5.509, 3.724, 15.558], [3.954, 6.67, 9.098], [8.692, 1.844, 12.297], [9.917, 0.804, 11.976], [7.539, 0.433, 5.627], [5.524, 9.154, 5.598], [0.968, 6.514, 12.26], [8.316, 4.594, 8.039], [8.261, 8.696, 12.753], [4.426, 3.384, 8.921], [3.448, 2.128, 12.602], [6.935, 5.327, 8.691], [1.858, 2.445, 10.625], [0.412, 2.685, 6.938], [1.203, 8.597, 7.585], [1.874, 0.763, 8.563], [1.94, 2.366, 6.522], [6.328, 6.783, 8.155], [8.297, 5.721, 11.39], [10.326, 4.081, 6.374], [7.068, 9.426, 6.069], [8.041, 10.284, 8.668], [0.317, 2.795, 8.567], [5.552, 8.539, 10.108], [1.878, 2.448, 12.245], [9.375, 7.399, 7.619], [2.1, 6.208, 7.168], [9.219, 7.242, 6.001], [4.06, 9.236, 6.328], [2.875, 1.327, 7.373], [0.805, 1.279, 12.715], [3.12, 4.274, 8.593], [8.546, 5.795, 5.676], [7.692, 2.93, 12.971], [6.78, 9.196, 12.358], [1.636, 7.568, 6.395], [8.375, 7.118, 12.272], [5.764, 4.244, 8.568], [7.157, 5.636, 10.28], [4.857, 2.039, 11.758], [8.265, 1.59, 6.504], [5.098, 7.748, 8.769], [0.472, 6.564, 10.71], [4.646, 2.986, 10.468], [7.53, 10.208, 10.168], [0.289, 7.352, 5.469], [3.415, 0.221, 6.329], [9.699, 5.559, 10.654], [2.987, 5.504, 13.778], [9.588, 9.929, 8.332], [8.076, 4.514, 12.48], [5.234, 0.547, 11.209], [9.405, 9.769, 12.285], [7.849, 1.303, 8.083], [10.303, 8.498, 8.382], [2.657, 5.803, 8.642], [1.57, 5.901, 9.781], [7.112, 9.356, 7.701], [8.732, 4.411, 6.495], [4.313, 8.902, 7.879], [8.168, 8.371, 5.467], [0.942, 1.681, 9.55], [10.833, 5.478, 14.639], [0.028, 7.967, 9.941], [4.19, 2.051, 8.019], [7.878, 3.098, 6.002], [3.564, 7.516, 17.655], [1.569, 0.232, 21.136], [1.6, 5.543, 21.144], [5.025, 6.219, 21.013], [1.496, 4.01, 24.802], [1.81, 0.903, 18.684], [4.997, 4.011, 24.803], [1.496, 9.26, 24.803], [10.248, 1.601, 22.793], [2.57, 6.604, 16.311], [5.133, 6.543, 17.117], [8.497, 9.258, 24.802], [8.316, 9.352, 18.828], [1.875, 4.235, 19.497], [3.139, 6.966, 20.745], [4.998, 9.259, 24.803], [1.338, 9.29, 19.438], [6.748, 9.576, 22.983], [6.745, 1.603, 22.794], [10.248, 9.576, 22.982], [10.069, 10.186, 19.574], [6.682, 8.001, 18.914], [7.15, 6.786, 17.094], [3.246, 8.109, 24.374], [4.994, 6.819, 24.74], [6.745, 1.165, 15.887], [10.248, 2.859, 24.376], [8.536, 5.519, 21.062], [4.998, 5.444, 23.273], [8.499, 4.01, 24.804], [8.5, 6.818, 24.743], [4.998, 1.569, 24.75], [10.264, 6.794, 20.564], [3.247, 4.328, 22.984], [10.692, 8.244, 15.89], [7.121, 0.312, 19.013], [10.248, 4.323, 22.98], [6.748, 2.859, 24.376], [10.248, 8.108, 24.374], [4.665, 7.834, 14.445], [1.497, 6.817, 24.747], [4.999, 0.197, 23.277], [3.241, 6.855, 22.789], [1.261, 3.822, 17.569], [1.498, 1.568, 24.749], [1.346, 8.052, 21.014], [6.928, 6.736, 20.447], [10.324, 1.335, 20.708], [3.249, 1.606, 22.795], [2.994, 1.337, 16.287], [8.578, 4.152, 19.135], [3.247, 2.861, 24.378], [3.595, 3.294, 19.803], [8.997, 5.926, 16.696], [3.142, 1.586, 20.578], [6.748, 4.327, 22.985], [6.748, 6.852, 22.791], [6.748, 1.375, 20.616], [8.626, 8.024, 20.465], [2.815, 6.043, 18.935], [7.358, 3.158, 20.261], [8.498, 0.194, 23.276], [1.497, 5.446, 23.273], [8.474, 0.61, 21.261], [4.916, 0.7, 21.177], [8.497, 1.568, 24.745], [1.499, 0.196, 23.276], [7.205, 5.565, 18.772], [8.5, 5.443, 23.274], [10.25, 6.852, 22.791], [6.747, 8.109, 24.373], [3.248, 9.58, 22.986], [8.189, 3.387, 17.154], [8.626, 5.227, 14.71], [6.616, 2.732, 16.47], [9.539, -0.002, 17.165], [4.806, 0.104, 14.004], [6.809, 6.13, 15.212], [1.276, 3.841, 12.79], [8.41, 8.594, 14.381], [4.525, 9.459, 16.843], [3.497, 9.024, 12.16], [3.391, 0.146, 17.411], [3.822, 9.245, 13.803], [10.895, 1.899, 17.42], [9.478, 9.383, 15.711], [9.78, 2.418, 19.088], [5.809, 2.599, 17.929], [10.361, 5.2, 19.226], [2.136, 9.277, 17.464], [3.409, 8.531, 19.528], [4.223, 0.808, 18.753], [10.042, 0.116, 14.719], [8.002, 3.173, 14.541], [0.611, 5.991, 16.998], [10.762, 7.718, 18.702], [1.327, 2.745, 20.75], [8.088, 8.605, 16.886], [2.368, 9.501, 14.635], [4.524, 5.814, 15.129]]}, "run_times": ["melt and quench of 2 cells with the learned potential PET-MAD, 64 runs (172 atoms): 3,918 to 6,129 s each on 4 vCPUs (AMD EPYC).", "r²SCAN relaxation in VASP, 125 runs (172 atoms): 1,512 to 23,569 s each on 16 vCPUs (AMD EPYC, Intel Xeon).", "HSE06 single point in VASP, 4 runs (172 atoms): 1,584 to 2,868 s each on 16 vCPUs (AMD EPYC).", "r²SCAN relaxation in VASP, with no result as it passed its time limit, 2 runs: 24,004 s each on 16 vCPUs (AMD EPYC)."]}